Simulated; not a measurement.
{"material": "amorphous Sn₆₈Ga₂₁Hf₁₁ oxide", "family": "amorphous oxide semiconductors", "design": {"base": "Sn", "second": "Ga", "second_percent": 21, "third": "Hf", "third_percent": 11, "fourth": null, "fourth_percent": 0}, "nominal_atomic_percent": {"Ga": 7.25, "Hf": 3.8, "O": 65.46, "Sn": 23.49}, "method": "One cell of this glass, which learned potentials quenched from the melt and DFT then relaxed. One cell's values scatter about the glass's. Springs kept the hot anions from pairing. So fast a quench leaves more disorder than a real glass has, and the composition may really crystallise or unmix. VASP then calculated the cells in r²SCAN+rVV10 at one k-point, without spin. A cell counts as relaxed if no force is over 0.15 eV/Å. A learned potential proposes how the ions follow a strain or a field, and directions in which it slides are pinned. That can leave one cell's modulus a fifth too high. The moduli are Voigt's averages, an upper bound. Neighbours are counted within 1.32 times the cation's usual distance to its three nearest anions, and their means are over the cations. The mean bond length averages each kind of bond's median. The formation energy is from the elements' crystals and molecules, whose runs had their own cutoff and k-meshes, with no correction. The electrons' responses are plain r²SCAN's. ε∞ is from our DFT code, by perturbation theory on a 3×3×3 mesh, with the cells as VASP had relaxed them. The ions' part of κ is VASP's, with Born charges from a finite field at one k-point. The spectrum is VASP's, of independent electrons on a 3×3×3 mesh, with the empty bands raised by HSE06's shift. Tauc's line is fitted where α is 30,000 to 200,000 per cm, and no gap is given where it ends well below the cells' lowest transitions. The index is at 633 nm, from our DFT code's ε∞, with that spectrum's dispersion.", "check_against_measurements": {"summary": "Against measurements on dense films and bulk glasses of oxides and oxynitrides, this method's mean error, and its root-mean-square error in a change, were: density 1% low and 5% (45 cases); Young's modulus 18% low and 21% (29 cases); index 1% high and 3% (34 cases); dielectric constant κ 3% low and 37% (76 cases); Tauc gap 13% low and 23% (31 cases, and 1 with no value). Over amorphous materials of all sorts, they were 1% high and 2% for 50 bond lengths, and 1% high and 13% for 53 coordination numbers. No formation energy or thermal conductivity was compared. Those cases had ε∞ from VASP's finite field at one k-point, so the index and κ with our DFT code's ε∞ haven't been compared with measurements.", "properties": {"density": {"bar": "met", "least_change_taken_as_resolved": "12%"}, "Young's modulus": {"bar": "missed, with an error in a change of 21% (23% among films), against a bar of 11% and 64% for predicting no change", "least_change_taken_as_resolved": "26%"}, "refractive index": {"bar": "missed, with an error in a change of 4.1% among films, against a bar of 3.5% and 19% for predicting no change", "least_change_taken_as_resolved": "7%"}, "dielectric constant κ": {"bar": "missed, with an error in a change of 37% (45% among films), against a bar of 15% and 90% for predicting no change", "least_change_taken_as_resolved": "57%"}, "mean bond length": {"bar": "missed, with an error in a change of 2.7% among films, against a bar of 2% and 22% for predicting no change", "least_change_taken_as_resolved": "4%"}, "mean coordination number": {"bar": "missed, with an error in a change of 13% (15% among films), against a bar of 10% and 69% for predicting no change", "least_change_taken_as_resolved": "17%"}}}, "atoms_in_the_cell": {"Ga": 8, "Hf": 4, "O": 68, "Sn": 24}, "density_g_per_cm3": 6.408, "youngs_modulus_gpa": 120.524, "mean_coordination": 5.639, "mean_bond_length_angstrom": 2.034, "formation_energy_ev_per_atom": -2.002, "static_dielectric_constant": 13.07, "refractive_index": 2.044, "bulk_modulus_gpa": 112.52, "shear_modulus_gpa": 45.602, "electronic_dielectric_constant": 4.015, "hse06_gap_between_levels_at_gamma_ev": 2.851, "failures": [], "structure_from_the_learned_potential": {"cubic_cell_side_angstrom": 11.076, "positions_angstrom": {"Ga": [[2.525, 8.892, 0.792], [3.569, 5.731, 1.21], [10.148, 5.064, 2.393], [5.216, 5.669, 7.658], [9.257, 5.408, 10.405], [0.908, 1.447, 7.581], [8.086, 10.096, 3.648], [10.194, 4.411, 7.485]], "Hf": [[0.655, 0.203, 10.612], [10.066, 7.36, 5.789], [7.599, 10.429, 0.16], [8.898, 1.635, 6.078]], "O": [[1.411, 10.982, 8.51], [10.803, 8.495, 4.425], [6.943, 10.111, 2.188], [8.085, 3.794, 10.626], [3.779, 1.44, 1.44], [1.316, 8.026, 10.48], [1.968, 4.59, 4.839], [7.489, 0.728, 9.588], [8.699, 1.107, 0.662], [4.314, 2.306, 5.631], [5.516, 10.919, 0.172], [8.869, 8.397, 7.191], [10.249, 9.97, 9.756], [2.112, 1.964, 3.534], [9.681, 7.121, 9.479], [2.618, 10.638, 10.922], [0.205, 6.024, 6.67], [0.786, 3.283, 7.742], [10.677, 1.546, 9.55], [7.111, 9.307, 9.407], [0.461, 3.823, 2.598], [6.847, 6.029, 4.755], [5.916, 9.61, 6.593], [8.687, 8.835, 0.589], [3.327, 8.194, 8.32], [3.299, 2.615, 8.798], [4.777, 0.259, 4.085], [8.157, 8.546, 4.603], [10.122, 3.593, 5.723], [3.36, 10.641, 6.421], [2.269, 5.213, 10.805], [4.987, 7.79, 4.472], [10.561, 4.529, 9.414], [3.648, 7.406, 0.363], [7.751, 0.607, 4.569], [4.219, 5.519, 6.135], [5.385, 3.816, 3.652], [3.553, 6.362, 3.005], [8.847, 5.676, 6.656], [8.88, 3.681, 2.715], [8.426, 11.013, 7.239], [10.049, 6.111, 0.883], [2.006, 10.203, 4.029], [1.619, 8.174, 2.37], [5.442, 5.077, 0.997], [2.421, 7.781, 5.61], [4.736, 5.918, 9.402], [0.305, 9.775, 0.969], [1.689, 1.823, 5.955], [6.475, 1.413, 6.775], [1.918, 2.224, 10.735], [3.253, 3.973, 1.807], [10.624, 0.589, 6.677], [6.457, 6.991, 7.378], [7.466, 6.051, 9.943], [6.257, 1.707, 2.501], [7.531, 3.086, 5.259], [10.29, 1.685, 4.247], [9.653, 10.659, 2.859], [4.834, 0.581, 8.663], [9.788, 5.958, 4.016], [3.872, 9.403, 2.162], [0.323, 8.751, 7.087], [2.358, 5.47, 8.226], [0.276, 1.3, 1.389], [8.92, 2.837, 7.813], [5.313, 2.757, 10.791], [5.912, 3.979, 8.144]], "Sn": [[0.322, 9.673, 3.019], [1.847, 2.575, 1.675], [6.583, 10.783, 8.0], [4.838, 2.334, 7.558], [3.989, 1.095, 10.43], [6.073, 1.845, 4.606], [6.575, 8.057, 5.646], [8.46, 4.739, 4.867], [2.213, 9.358, 7.248], [2.976, 0.743, 4.901], [6.114, 4.564, 10.197], [5.111, 10.969, 2.135], [1.657, 3.87, 9.417], [5.111, 3.165, 1.739], [2.139, 5.87, 6.271], [10.072, 10.057, 7.776], [9.582, 1.697, 2.383], [4.95, 5.654, 4.237], [8.825, 2.175, 9.727], [2.844, 6.849, 9.664], [10.432, 8.21, 10.994], [7.848, 7.58, 8.737], [3.125, 8.335, 3.755], [0.722, 3.071, 4.632]]}}, "structure_relaxed_by_dft": {"cubic_cell_side_angstrom": 11.052, "positions_angstrom": {"Ga": [[2.524, 8.878, 0.789], [3.563, 5.714, 1.204], [10.138, 5.078, 2.401], [5.2, 5.644, 7.64], [9.233, 5.398, 10.39], [0.9, 1.454, 7.58], [8.076, 10.052, 3.64], [10.173, 4.417, 7.475]], "Hf": [[0.652, 0.206, 10.59], [10.037, 7.368, 5.781], [7.584, 10.387, 0.148], [8.868, 1.635, 6.067]], "O": [[1.408, 10.945, 8.499], [10.775, 8.511, 4.421], [6.93, 10.068, 2.177], [8.067, 3.783, 10.614], [3.773, 1.425, 1.442], [1.317, 8.007, 10.446], [1.956, 4.59, 4.809], [7.466, 0.719, 9.564], [8.684, 1.097, 0.643], [4.305, 2.306, 5.615], [5.508, 10.883, 0.164], [8.846, 8.391, 7.181], [10.215, 9.946, 9.749], [2.091, 1.937, 3.516], [9.668, 7.099, 9.449], [2.615, 10.612, 10.888], [0.194, 6.007, 6.662], [0.787, 3.302, 7.708], [10.657, 1.532, 9.489], [7.087, 9.28, 9.383], [0.464, 3.823, 2.584], [6.821, 6.007, 4.744], [5.915, 9.611, 6.537], [8.675, 8.798, 0.597], [3.337, 8.174, 8.301], [3.286, 2.623, 8.767], [4.776, 0.261, 4.076], [8.151, 8.497, 4.602], [10.091, 3.589, 5.709], [3.36, 10.611, 6.404], [2.26, 5.201, 10.794], [4.966, 7.776, 4.466], [10.548, 4.503, 9.424], [3.663, 7.4, 0.358], [7.739, 0.602, 4.548], [4.2, 5.477, 6.117], [5.368, 3.791, 3.648], [3.536, 6.345, 2.997], [8.809, 5.687, 6.655], [8.849, 3.698, 2.708], [8.409, 10.993, 7.225], [10.04, 6.125, 0.884], [2.003, 10.184, 4.026], [1.603, 8.14, 2.369], [5.444, 5.059, 1.005], [2.406, 7.759, 5.602], [4.716, 5.883, 9.391], [0.317, 9.763, 0.967], [1.693, 1.822, 5.949], [6.477, 1.421, 6.755], [1.901, 2.212, 10.706], [3.249, 3.953, 1.811], [10.598, 0.594, 6.656], [6.424, 6.986, 7.371], [7.436, 6.051, 9.942], [6.272, 1.7, 2.485], [7.52, 3.081, 5.231], [10.26, 1.683, 4.238], [9.633, 10.639, 2.842], [4.817, 0.576, 8.632], [9.774, 5.974, 4.02], [3.862, 9.381, 2.165], [0.318, 8.734, 7.071], [2.351, 5.464, 8.211], [0.254, 1.318, 1.375], [8.889, 2.846, 7.8], [5.295, 2.744, 10.761], [5.916, 3.96, 8.131]], "Sn": [[0.329, 9.667, 3.009], [1.839, 2.57, 1.67], [6.563, 10.755, 7.971], [4.827, 2.328, 7.537], [3.988, 1.08, 10.406], [6.064, 1.842, 4.59], [6.553, 8.028, 5.634], [8.444, 4.742, 4.862], [2.212, 9.334, 7.235], [2.975, 0.746, 4.891], [6.105, 4.55, 10.18], [5.106, 10.937, 2.13], [1.652, 3.866, 9.397], [5.102, 3.144, 1.734], [2.122, 5.85, 6.258], [10.053, 10.044, 7.77], [9.531, 1.697, 2.384], [4.929, 5.629, 4.223], [8.804, 2.166, 9.701], [2.847, 6.835, 9.647], [10.416, 8.175, 10.979], [7.833, 7.556, 8.714], [3.111, 8.311, 3.747], [0.723, 3.06, 4.626]]}}, "run_times": ["r²SCAN response to a field in our DFT code, 4 runs (99 to 104 atoms): 32 to 40 s each on one H100."]}